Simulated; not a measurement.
{"material": "amorphous SiO₂/largely crystalline HfO₂ with an oxide layer of 75% Y and 25% Sc", "family": "dipole layers between amorphous silica and largely crystalline hafnia", "design": {"dopant": "Y", "codopant": "Sc", "share": 25}, "added_cations_1e14_per_cm2": {"Sc": 1.81, "Y": 5.44}, "method": "Learned potentials made this structure. NEP89 quenched the two films, and PET-MAD relaxed them, and then, with every mass set to 25 u, melted the middle of the stack at 5000 K, held it at 3200 K for 4.5 ps, cooled it to 1400 K in 9 ps and then to 100 K, and relaxed it. r²SCAN at 500 eV (PAW, Γ point, dipole correction) then relaxed it for up to 12 steps, towards 0.12 eV/Å. Atoms tagged 0 stayed where the potentials put them, and those tagged 2 moved as one body. The undoped stacks' and crystalline oxides' values were calculated beforehand in the DFT code, with the same PAW files. A threshold shift is the vacuum step of a blank, which is the same stack with a layer of HfO₂, less this stack's.", "check_against_measurements": "This method missed its check: for six elements, differences between mean shifts were 0.32 V off, where 0.25 was allowed and predicting no change gives 0.44. That supports a large change's direction, and not its size. The other quantities are unchecked. Measured with Sc alone, in other stacks: −0.05 V for a whole film of its oxide, with fixed charge taken out (Adachi et al., ECS Transactions 11(4), 157, 2007). Measured with Y alone, in other stacks: −0.14 V for 0.1 nm of its oxide, and −0.22 V for 0.7 nm (Zheng et al., IEEE Transactions on Electron Devices, 2022).", "limits": "There is no silicon channel, gate metal or fixed charge, and the layer was put at the interface by hand. The potentials have no explicit long-range electrostatics. PET-MAD's energies favour large dipoles more than r²SCAN's do, so it probably exaggerates differences between layers. The slab's free faces can set its gap. The melt's height is fixed by an assumed volume for each oxide, which the added thickness mostly repeats.", "note": "This is one small glass. Its step scatters from glass to glass by 0.6 to 1.2 V, depending on the layer, so only the mean of many is a prediction. A state's shares are as the DFT code divides it among the atoms, and another division would give other shares.", "zero_of_the_shifts": "The blank only adds HfO₂ to HfO₂, which should shift nothing, yet its vacuum step lies 0.26 ± 0.05 V from that of the stack with no layer, for an unknown cause. So the zero of these shifts is unsure by about that much, and those from the blank were mostly more negative than the measured ones.", "threshold_shift_of_all_cells_V": {"mean": -0.371, "standard_error": 0.071, "cells": 128, "mean_from_the_stack_with_no_layer": -0.106}, "r2SCAN": {"vacuum_step_hafnia_less_silica_eV": -0.579, "slab_gap_eV": 4.262, "highest_filled_state_shares": {"Si": 0.0, "O": 0.95, "Hf": 0.04, "Y": 0.0, "Sc": 0.0}, "lowest_empty_state_shares": {"Si": 0.01, "O": 0.29, "Hf": 0.22, "Y": 0.01, "Sc": 0.46}, "threshold_shift_V": -1.037, "largest_force_left_eV_per_angstrom": 0.929, "dopants": {"Sc": {"effective_coordination_number": 4.98, "oxygen_bond_angstrom": 2.089, "share_of_its_oxygens_on_Si": 0.36, "share_of_its_oxygens_on_Hf": 0.73}, "Y": {"effective_coordination_number": 5.07, "oxygen_bond_angstrom": 2.254, "share_of_its_oxygens_on_Si": 0.44, "share_of_its_oxygens_on_Hf": 0.7}}, "Si_O_Si_bridges": 39, "oxygens_on_one_Si": 17, "O_O_bonds": 0}, "structure_from_the_learned_potentials": {"cell_angstrom": [10.5, 10.5, 29.0], "elements": "Si O Si O O O O O O Si O O O O Si Si O Si O Si O O O O Si O Si Si O O Si O O Si Si Si O O O Si O Si O O O Si Si Si Si O O O O O O O O O O O Si Si O O Si O O Si O O O O Hf O O O O O O O O O O O Hf Hf Hf O Hf O O O O O Hf Hf O O Hf O Hf O O O Hf O O O O Hf Hf O O Hf O O O O Hf Hf O O Hf Hf O O Hf O O Hf O O O Hf Hf O O O Hf O Hf O Hf O Y O O O Y O O O Y O Sc Y Y Y O Sc O O O O", "tags": "11101010110010101110000110000110000010011010110111100110111000100001110011112122211211121222111221212222121122212221211121121112211112211221222211111111111111111111", "positions_angstrom": [[3.13, 9.601, 11.512], [0.029, 0.663, 10.223], [3.437, 2.064, 11.121], [9.895, 1.526, 6.195], [5.336, 6.284, 14.31], [2.95, 8.216, 5.473], [0.797, 6.81, 12.039], [3.954, 6.67, 8.898], [4.983, 8.638, 15.807], [8.383, 9.216, 15.371], [7.539, 0.433, 5.427], [5.524, 9.154, 5.398], [9.942, 8.768, 15.3], [8.316, 4.594, 7.839], [0.125, 9.796, 11.078], [4.426, 3.384, 8.721], [3.167, 5.347, 13.152], [7.205, 4.736, 9.026], [1.975, 2.42, 10.42], [0.412, 2.685, 6.738], [1.203, 8.597, 7.384], [1.874, 0.763, 8.363], [1.94, 2.366, 6.322], [6.899, 6.25, 9.503], [6.354, 7.056, 10.809], [10.326, 4.081, 6.173], [7.068, 9.426, 5.868], [8.041, 10.284, 8.468], [0.317, 2.795, 8.367], [5.573, 8.341, 10.099], [6.311, 2.61, 13.534], [9.375, 7.399, 7.419], [2.1, 6.208, 6.968], [9.219, 7.242, 5.801], [4.06, 9.236, 6.128], [2.875, 1.327, 7.173], [1.54, 9.774, 11.822], [3.12, 4.274, 8.393], [8.546, 5.795, 5.476], [9.033, 4.649, 11.313], [3.867, 9.088, 12.837], [1.636, 7.568, 6.195], [7.451, 7.717, 11.756], [5.764, 4.244, 8.368], [7.828, 4.02, 10.381], [4.827, 5.438, 13.036], [8.265, 1.59, 6.304], [4.267, 8.226, 9.149], [0.411, 6.703, 10.517], [4.492, 2.963, 10.289], [7.722, 10.207, 10.003], [0.289, 7.352, 5.268], [3.415, 0.221, 6.129], [9.487, 5.973, 10.392], [3.805, 0.514, 11.059], [9.588, 9.929, 8.132], [10.34, 3.742, 11.525], [3.095, 2.58, 12.6], [9.493, 9.454, 12.127], [7.849, 1.303, 7.882], [10.303, 8.498, 8.182], [2.657, 5.803, 8.442], [1.474, 6.028, 9.524], [7.112, 9.356, 7.5], [8.732, 4.411, 6.295], [4.313, 8.902, 7.679], [8.168, 8.371, 5.267], [0.974, 1.685, 9.364], [5.484, 3.946, 13.049], [0.115, 8.328, 9.87], [4.19, 2.051, 7.818], [7.878, 3.098, 5.802], [0.747, 8.031, 16.747], [9.145, 0.708, 17.882], [3.459, 4.499, 15.894], [7.768, 0.6, 20.142], [0.737, 4.257, 23.732], [8.044, 0.2, 14.956], [4.238, 4.257, 23.732], [0.738, 9.506, 23.733], [9.49, 1.848, 21.723], [2.133, 9.13, 17.448], [7.724, 5.595, 15.836], [7.738, 9.505, 23.732], [9.008, 4.491, 14.89], [6.151, 2.03, 19.452], [3.411, 9.182, 14.833], [4.24, 9.506, 23.732], [5.864, 7.102, 19.616], [5.989, 9.823, 21.913], [5.987, 1.85, 21.723], [9.49, 9.822, 21.912], [9.504, 5.665, 18.095], [2.37, 3.586, 18.227], [2.04, 5.61, 15.055], [2.488, 8.355, 23.303], [4.235, 7.065, 23.67], [1.268, 3.805, 14.279], [9.489, 3.106, 23.305], [2.844, 0.491, 15.124], [4.239, 5.69, 22.202], [7.741, 4.256, 23.733], [7.741, 7.064, 23.673], [4.24, 1.816, 23.679], [9.324, 7.046, 19.622], [2.488, 4.575, 21.914], [6.088, 6.201, 17.705], [0.305, 3.229, 19.594], [9.49, 4.57, 21.91], [5.989, 3.105, 23.306], [9.49, 8.355, 23.304], [7.672, 8.301, 19.699], [0.739, 7.064, 23.677], [4.24, 0.444, 22.207], [2.483, 7.101, 21.719], [4.766, 8.571, 19.144], [0.74, 1.815, 23.678], [3.91, 0.554, 20.022], [7.716, 4.67, 17.946], [6.316, 7.182, 15.761], [2.49, 1.853, 21.724], [7.756, 3.024, 14.21], [9.602, 1.702, 19.594], [2.489, 3.107, 23.307], [7.937, 3.064, 19.326], [10.017, 8.392, 18.34], [0.817, 4.821, 18.553], [5.99, 4.573, 21.914], [5.99, 7.099, 21.721], [7.814, 9.857, 18.447], [7.677, 5.755, 19.93], [0.686, 6.072, 20.059], [4.39, 5.807, 19.988], [7.74, 0.44, 22.205], [0.738, 5.692, 22.203], [6.134, 3.369, 17.614], [0.863, 0.615, 20.049], [7.739, 1.814, 23.675], [0.74, 0.443, 22.206], [1.538, 6.125, 17.075], [7.741, 5.69, 22.203], [9.492, 7.098, 21.721], [5.989, 8.356, 23.302], [2.49, 9.827, 21.915], [4.293, 4.568, 18.058], [4.457, 3.026, 19.629], [10.415, 5.979, 14.826], [3.082, 8.757, 10.122], [7.354, 1.827, 16.226], [7.613, 8.161, 14.356], [7.653, 8.685, 16.76], [6.358, 0.664, 17.953], [9.429, 7.334, 13.237], [6.466, 1.444, 12.456], [1.606, 4.019, 12.376], [3.333, 2.512, 14.82], [2.83, 9.24, 19.51], [7.272, 9.988, 12.032], [8.898, 3.461, 16.649], [2.594, 2.156, 19.733], [2.085, 7.689, 15.017], [5.496, 2.081, 14.87], [5.27, 6.146, 11.632], [8.651, 5.227, 12.812]]}, "structure_after_r2SCAN": {"cell_angstrom": [10.5, 10.5, 29.0], "elements": "Si O Si O O O O O O Si O O O O Si Si O Si O Si O O O O Si O Si Si O O Si O O Si Si Si O O O Si O Si O O O Si Si Si Si O O O O O O O O O O O Si Si O O Si O O Si O O O O Hf O O O O O O O O O O O Hf Hf Hf O Hf O O O O O Hf Hf O O Hf O Hf O O O Hf O O O O Hf Hf O O Hf O O O O Hf Hf O O Hf Hf O O Hf O O Hf O O O Hf Hf O O O Hf O Hf O Hf O Y O O O Y O O O Y O Sc Y Y Y O Sc O O O O", "tags": "11101010110010101110000110000110000010011010110111100110111000100001110011112122211211121222111221212222121122212221211121121112211112211221222211111111111111111111", "positions_angstrom": [[3.098, 9.57, 11.498], [-0.019, 0.699, 10.192], [3.486, 1.981, 11.099], [9.895, 1.526, 6.195], [5.066, 6.348, 13.979], [2.95, 8.216, 5.473], [0.756, 6.88, 12.004], [3.954, 6.67, 8.898], [4.955, 8.651, 15.643], [8.237, 9.25, 15.197], [7.539, 0.433, 5.427], [5.524, 9.154, 5.398], [9.799, 8.821, 15.141], [8.316, 4.594, 7.839], [0.094, 9.835, 11.044], [4.426, 3.384, 8.721], [3.054, 5.195, 12.739], [7.178, 4.79, 8.97], [1.998, 2.373, 10.416], [0.412, 2.685, 6.738], [1.203, 8.597, 7.384], [1.874, 0.763, 8.363], [1.94, 2.366, 6.322], [6.917, 6.341, 9.328], [6.344, 7.078, 10.661], [10.326, 4.081, 6.173], [7.068, 9.426, 5.868], [8.041, 10.284, 8.468], [0.317, 2.795, 8.367], [5.544, 8.392, 10.057], [6.311, 2.63, 13.312], [9.375, 7.399, 7.419], [2.1, 6.208, 6.968], [9.219, 7.242, 5.801], [4.06, 9.236, 6.128], [2.875, 1.327, 7.173], [1.514, 9.857, 11.766], [3.12, 4.274, 8.393], [8.546, 5.795, 5.476], [9.043, 4.655, 11.14], [3.762, 9.075, 12.849], [1.636, 7.568, 6.195], [7.449, 7.683, 11.625], [5.764, 4.244, 8.368], [7.746, 4.088, 10.333], [4.712, 5.392, 12.735], [8.265, 1.59, 6.304], [4.225, 8.232, 9.144], [0.421, 6.733, 10.482], [4.487, 2.944, 10.281], [7.73, 10.182, 9.999], [0.289, 7.352, 5.268], [3.415, 0.221, 6.129], [9.502, 6.008, 10.286], [3.832, 0.439, 10.974], [9.588, 9.929, 8.132], [10.299, 3.668, 11.211], [3.082, 2.453, 12.581], [9.467, 9.478, 12.083], [7.849, 1.303, 7.882], [10.303, 8.498, 8.182], [2.657, 5.803, 8.442], [1.482, 6.025, 9.521], [7.112, 9.356, 7.5], [8.732, 4.411, 6.295], [4.313, 8.902, 7.679], [8.168, 8.371, 5.267], [0.963, 1.684, 9.353], [5.49, 3.971, 12.857], [0.121, 8.35, 9.853], [4.19, 2.051, 7.818], [7.878, 3.098, 5.802], [0.576, 7.746, 16.354], [8.455, 0.468, 17.418], [3.367, 4.523, 15.445], [7.218, 0.564, 19.612], [0.323, 4.168, 23.191], [7.823, 0.185, 14.64], [3.824, 4.168, 23.191], [0.324, 9.417, 23.192], [9.076, 1.759, 21.182], [2.191, 8.866, 16.829], [7.522, 5.456, 15.431], [7.324, 9.416, 23.191], [9.045, 4.483, 14.609], [5.7, 2.186, 18.969], [3.236, 9.134, 14.898], [3.825, 9.417, 23.191], [5.65, 7.076, 19.122], [5.575, 9.734, 21.372], [5.573, 1.761, 21.182], [9.075, 9.734, 21.371], [9.173, 5.925, 17.505], [1.939, 3.36, 17.533], [1.921, 5.57, 14.642], [2.073, 8.266, 22.762], [3.821, 6.977, 23.129], [0.857, 3.924, 13.96], [9.075, 3.017, 22.764], [2.77, 0.49, 15.049], [3.825, 5.602, 21.661], [7.326, 4.168, 23.192], [7.327, 6.975, 23.132], [3.826, 1.727, 23.138], [9.18, 7.107, 19.107], [2.074, 4.486, 21.373], [5.822, 6.246, 17.24], [-0.017, 2.934, 19.019], [9.075, 4.481, 21.369], [5.575, 3.017, 22.765], [9.075, 8.266, 22.763], [7.455, 8.268, 19.192], [0.324, 6.975, 23.136], [3.826, 0.355, 21.666], [2.069, 7.012, 21.178], [4.81, 8.756, 18.634], [0.325, 1.726, 23.137], [3.456, 0.453, 19.465], [7.395, 4.762, 17.531], [6.19, 7.136, 15.37], [2.076, 1.764, 21.183], [7.779, 2.987, 13.992], [9.169, 1.463, 19.063], [2.074, 3.019, 22.766], [7.649, 2.981, 18.689], [10.541, 8.216, 18.236], [0.265, 4.504, 17.871], [5.576, 4.484, 21.373], [5.575, 7.01, 21.18], [6.808, 9.8, 18.044], [7.333, 5.701, 19.415], [0.186, 5.684, 19.512], [3.975, 5.992, 19.426], [7.326, 0.352, 21.664], [0.324, 5.604, 21.662], [5.734, 3.573, 17.277], [0.424, 0.437, 19.513], [7.324, 1.725, 23.134], [0.326, 0.354, 21.665], [1.454, 5.89, 16.736], [7.327, 5.601, 21.662], [9.078, 7.01, 21.18], [5.574, 8.267, 22.762], [2.076, 9.738, 21.374], [3.742, 4.654, 17.652], [3.931, 3.056, 19.177], [10.238, 6.16, 14.775], [3.017, 8.712, 10.11], [7.306, 1.83, 16.014], [7.508, 8.213, 14.108], [7.504, 8.618, 16.518], [5.739, 0.918, 17.432], [9.329, 7.38, 13.075], [6.404, 1.48, 12.22], [1.539, 3.812, 12.12], [3.395, 2.419, 14.774], [2.513, 9.093, 18.959], [7.223, 9.996, 12.041], [9.081, 3.571, 16.463], [2.102, 2.039, 19.164], [1.94, 7.581, 14.646], [5.51, 2.082, 14.642], [5.248, 6.094, 11.368], [8.725, 5.208, 12.646]]}, "run_times": ["melt and quench of 2 cells with the learned potential PET-MAD, 64 runs (164 atoms): 2,374 to 6,176 s each on 4 vCPUs (AMD EPYC, Intel Xeon).", "r²SCAN relaxation, 128 runs (164 atoms): 116 to 1,543 s each on 16 vCPUs (AMD EPYC, Intel Xeon).", "HSE06 single point, 4 runs (164 atoms): 417 to 856 s each on 16 vCPUs (AMD EPYC, Intel Xeon)."]}